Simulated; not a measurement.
{"formula": "B4C", "space_group": "R-3m", "property": "lattice thermal conductivity", "of": {"temperature_K": 300}, "method": {"name": "the phonons' Boltzmann equation with three-phonon, four-phonon and isotope scattering, and wave-like tunnelling between branches, on forces from r²SCAN", "program": "The DFT code, phono3py 4.13 and FourPhonon 1.3, with our own scripts for the force constants", "known_error": "In our test of r²SCAN near 300 K on 44 crystals that are bonded in three dimensions, it lay typically 13% above single crystals' measured values and 50% above polycrystals', and one in ten was off by a factor of 2."}, "notes": ["The conductivity is a mean over directions, for the perfect lattice as it is at 0 K, whether or not that survives to this temperature.", "The force constants were fitted to the forces in 84 randomly displaced supercells, with Born charges found by perturbation theory with r²SCAN.", "The strongest bonds set the cubic forces' share, which says little of a loosely held atom.", "The carriers' medians are weighted by the heat that each mode carries, and that of the free path needn't be the product of the other two. These medians follow whichever modes still carry the heat, so more scattering can raise them.", "Branches are counted from the lowest at each wavevector.", "The phonons' mesh has 441 wavevectors, and a listed mode's share of the heat is that of all its equivalent wavevectors together. The modes nearest Γ also stand for the longer waves that the mesh misses, so their shares, and those of the lowest frequencies, depend on the mesh.", "The grains' walls are taken to scatter every phonon. The values by axis within one grain have the bulk crystal's tunnelling.", "An element's sites are numbered in the order in which the structure lists them.", "Wavevectors q are in the reciprocal axes of the conventional cell.", "The remaining notes are on the crystal's structure and ground state.", "A real form can lie above another if it is made at high pressure or temperature. DFT can also misrank two forms, as r²SCAN puts rutile above anatase, and hcp Co above bcc.", "The gap in r²SCAN is typically 20 to 30% too narrow, by our tests."], "values": {"conductivity_W_per_m_K": 170, "conductivity_by_axis_W_per_m_K": {"a": 170, "b": 170, "c": 180}, "isotopically_pure_conductivity_W_per_m_K": 200, "conductivity_in_100_nm_grains_W_per_m_K": 48, "conductivity_by_axis_within_one_100_nm_grain_W_per_m_K": {"a": 46, "b": 46, "c": 51}, "frequency_below_which_heat_is_carried_in_100_nm_grains_cm-1": {"50%": 272, "90%": 492}, "percent_of_heat_by_the_lowest_three_branches_in_100_nm_grains": 70, "lattice_thermal_diffusivity_mm2_per_s": 74, "isochoric_heat_capacity_MJ_per_m3_K": 2.33, "heat_carriers": {"median_free_path_nm": 350, "median_speed_km_per_s": 8.0, "median_lifetime_ps": 41, "percent_of_heat_capacity_that_carries_half_the_heat": 1.2}, "frequency_below_which_heat_is_carried_cm-1": {"50%": 176, "90%": 352}, "percent_of_heat_by_frequency_cm-1": {"0 to 100": 13, "100 to 150": 26, "150 to 200": 20, "200 to 250": 11, "250 to 300": 14, "300 to 350": 5, "350 to 400": 3, "400 to 450": 2, "over 450": 5}, "percent_of_heat_by_branch": {"1": 27, "2": 35, "3": 27, "4": 3, "5": 2, "6": 1, "7 to 45": 5}, "modes_that_carry_the_most_heat": [{"branch": 3, "at": "q = (1/7, 0, 0)", "equivalent_wavevectors": 6, "frequency_cm-1": 141, "speed_km_per_s": 14, "lifetime_ps": 70, "percent_of_heat": 7.2}, {"branch": 2, "at": "q = (1/7, 0, 0)", "equivalent_wavevectors": 6, "frequency_cm-1": 88, "speed_km_per_s": 8.8, "lifetime_ps": 160, "percent_of_heat": 6.6}, {"branch": 2, "at": "q = (1/7, 0, 1/3)", "equivalent_wavevectors": 6, "frequency_cm-1": 126, "speed_km_per_s": 9.0, "lifetime_ps": 100, "percent_of_heat": 3.8}, {"branch": 2, "at": "q = (0, 1/7, 1/3)", "equivalent_wavevectors": 6, "frequency_cm-1": 126, "speed_km_per_s": 8.9, "lifetime_ps": 100, "percent_of_heat": 3.7}, {"branch": 3, "at": "q = (0, 0, 1/3)", "equivalent_wavevectors": 2, "frequency_cm-1": 134, "speed_km_per_s": 14, "lifetime_ps": 100, "percent_of_heat": 3.6}, {"branch": 1, "at": "q = (1/7, 0, 0)", "equivalent_wavevectors": 6, "frequency_cm-1": 78, "speed_km_per_s": 7.9, "lifetime_ps": 110, "percent_of_heat": 3.5}, {"branch": 1, "at": "q = (0, 1/7, 1/3)", "equivalent_wavevectors": 6, "frequency_cm-1": 118, "speed_km_per_s": 8.4, "lifetime_ps": 99, "percent_of_heat": 3.2}, {"branch": 3, "at": "q = (1/7, 0, 1/3)", "equivalent_wavevectors": 6, "frequency_cm-1": 181, "speed_km_per_s": 13, "lifetime_ps": 41, "percent_of_heat": 2.9}], "heat_capacity_weighted_anharmonic_linewidth_percent_of_frequency": 0.13, "cubic_forces_at_classical_thermal_displacements_percent_of_harmonic": 12, "four_phonon_percent_of_heat_carrying_phonons_scattering": 1, "tunnelling_percent_of_conductivity": 0}, "measured": ["Measured: thermal conductivity 28 W/(m K) (ceramic, 293 K, dense).", "Measured: thermal conductivity 28 W/(m K) (ceramic, 303 to 373 K).", "Measured: thermal conductivity 27.2 W/(m K) (rhombohedral).", "Measured: thermal conductivity 29 W/(m K) (ceramic, hot pressed).", "Measured: thermal conductivity 27 W/(m K) (ceramic, 298 K, typical recommended value).", "Measured: thermal conductivity 28 W/(m K) (rhombohedral, ceramic, 293 K).", "Measured: thermal conductivity 27 W/(m K) (B4C type)."], "structure": {"cell": {"a": 5.632, "c": 12.076}, "sites": [["B", "18h", 0.1079, 0.8921, 0.3861], ["B", "18h", 0.166, 0.834, 0.1404], ["C", "3a", 0, 0, 0], ["C", "6c", 0, 0, 0.1098]], "relaxed_in": "r²SCAN", "starting_structure": "a calculated one from the Alexandria database"}, "ground_state": {"method": "r²SCAN", "program": "dft", "energy_above_hull_meV_per_atom": 78, "magnetic_order": "none"}, "notes_on_the_results": {"notes": ["The conductivity would be 1% higher without four-phonon scattering, and unchanged in the relaxation-time approximation.", "Our own correction for the longest sound waves, which phono3py's mesh samples poorly, gives 18% of the conductivity.", "By the fitted force constants, the lowest optical mode at Γ is 439 cm⁻¹, moving the atoms mostly along c, with 71% of its kinetic energy on C (44% on C2 and 28% on C1) and 29% on B (22% on B1); and the lowest mode of the waves that double the cell, at q = (1/2, 0, 1/2), is 258 cm⁻¹, moving the atoms mostly perpendicular to c, with 84% of its kinetic energy on B (46% on B1 and 38% on B2) and 16% on C (16% on C2).", "A separate calculation of its harmonic spectrum, by frozen waves, found no imaginary mode at its own wavevectors.", "The remaining notes are on the crystal's structure and ground state.", "The crystal lies 78 meV per atom above another structure of this formula, one from the Materials Project in space group Cm."]}, "run_times": {"this_property": ["Drawing of randomly displaced supercells: 2 s on 4 vCPUs (AMD EPYC).", "r²SCAN single point, 78 runs: from 4 s (60 atoms, 12 k-points) to 12 s (75 atoms, 25 k-points) on 16 vCPUs, summing to 9.4 min.", "r²SCAN single point, 10 runs (45 atoms, 18 k-points): 10 to 12 s each on 4 vCPUs (AMD EPYC), summing to 1.9 min.", "r²SCAN DFPT permittivity and Born charges with their ground state (15 atoms, 175 k-points, further k-points of its own for the field's response): 9 s on 16 vCPUs (AMD EPYC).", "phono3py and FourPhonon, phonon Boltzmann transport with three-phonon scattering and randomly sampled four-phonon processes, after a fit of force constants to given forces (15 atoms, 441 three-phonon q-points): 2.6 min on 16 vCPUs (AMD EPYC).", "Together these used 3.4 vCPU-hours."]}}